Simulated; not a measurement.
{"formula": "Sr3NiIrO6", "space_group": "R-3c", "property": "relaxed structure and formation energy", "method": {"name": "r²SCAN+U (U = 2.4 eV on Ni)", "program": "Our DFT code, and our DFT code for spin–orbit coupling, in r²SCAN's locally collinear form", "known_error": "On oxides and halides with a U in our tests, it missed measured formation enthalpies by 0.03 eV per atom and volumes by 1% on average. Its competing phases and elements may have used any of our builds. Put on one zero, their energies agreed within 0.13 meV per atom in nine of ten, but about one magnetic run in fifty ended in another state."}, "notes": ["A learned potential took the relaxation's first steps, and DFT finished it. No distortion of lower symmetry was looked for, except any that an order of spins or orbitals brings, so the crystal may be unstable against one.", "The values with spin–orbit coupling rest on a further run, with no atom moved and the spins started along c. All the others leave it out. In our tests on six compounds, our DFT code and VASP differed by 0.01 eV per atom on average in the coupling's effect on the formation energy.", "The hull is built from a list of measured and predicted phases of these elements, in the same method. Most of those were relaxed by a learned potential and then loosely by DFT, which in a few left the potential's cell as it was.", "The energies of the metals with a U, and of O₂, F₂ and Cl₂, each have a shift that is fitted to measured formation enthalpies.", "The formation energy is relative to fcc Sr (ferromagnetic in r²SCAN, unlike the real metal; the moments lower that metal by about 8 meV per Sr atom), Ni's fitted energy, fcc Ir and O₂'s fitted energy.", "Our list of phases has no other structure of this formula, so none was compared.", "Its two gaps alone don't show whether spin–orbit coupling has inverted the bands.", "The magnetic orders were compared without spin–orbit coupling, which is strong on Ir, and can change which is lowest.", "r²SCAN+U can choose the wrong magnetic order, or give one to a crystal that really has none."], "caution": "Some of these results are doubtful; see the notes after them.", "values": {"formation_energy_eV_per_atom": -2.232, "energy_above_hull_meV_per_atom": 10, "band_gap_eV": 0.09, "gap_is_direct": false, "least_direct_gap_eV": 0.19, "density_g_per_cm3": 6.82, "volume_Å3_per_atom": 13.51, "magnetic_order": "ferrimagnetic", "kind_of_order_is_decided_in_this_method": false, "net_moment_μB_per_formula_unit": 1.0, "formation_energy_with_spin_orbit_eV_per_atom": -2.248, "band_gap_with_spin_orbit_eV": 0.37, "dimensions_of_bonding": 3, "is_polar": false, "nearest_neighbours_Å": {"Ir–O": 2.02, "Ni–O": 2.18, "Sr–O": 2.48}, "neighbours": {"Sr": "8 O at 2.48 to 2.75 Å", "Ni": "6 O at 2.18 Å [distorted NiO₆ trigonal prism]", "Ir": "6 O at 2.02 Å [IrO₆ octahedron, angles 84 to 96°]", "O": "1 Ir at 2.02 Å, 1 Ni at 2.18 Å (Ir–O–Ni 84°) and 4 Sr at 2.48 to 2.75 Å"}, "shortest_distances_of_other_pairs_Å": {"Ni–Ir": 2.8, "Sr–Ir": 3.2, "Sr–Ni": 3.49, "Sr–Sr": 3.58}, "lowest_mixture_of_other_formulas": [{"formula": "Sr4IrO6", "space_group": "R-3c", "share_of_atoms": 0.556, "formation_energy_eV_per_atom": -2.582, "structure_is_from": "the Materials Project"}, {"formula": "Sr7Ir4O15", "space_group": "P2_1", "share_of_atoms": 0.263, "formation_energy_eV_per_atom": -2.22, "structure_is_by_analogy": true}, {"formula": "NiO", "space_group": "Fm-3m", "share_of_atoms": 0.182, "formation_energy_eV_per_atom": -1.234, "structure_is_from": "the Materials Project"}], "energy_above_that_mixture_meV_per_atom": 10}, "structure": {"cell": {"a": 9.587, "c": 11.2}, "sites": [["Sr", "18e", 0.3641, 0, 0.25], ["Ni", "6a", 0, 0, 0.25], ["Ir", "6b", 0, 0, 0], ["O", "36f", 0.0247, 0.1735, 0.3856]], "relaxed_in": "r²SCAN+U (U = 2.4 eV on Ni)", "before_relaxation": {"source": "a calculated one from the Materials Project", "space_group": "R-3c", "cell": {"a": 9.672, "c": 11.315}, "sites": [["Sr", "18e", 0.3636, 0, 0.25], ["Ni", "6a", 0, 0, 0.25], ["Ir", "6b", 0, 0, 0], ["O", "36f", 0.0232, 0.1733, 0.3856]]}}, "measured": ["The measured magnetic order is antiferromagnetic, with k = (0, 0, 1), at 2 K, by neutron diffraction, on a powder (Lefrançois et al., arXiv:1403.4815, 2014).", "The measured Néel temperature is about 75 K, by neutron diffraction, on a powder (Lefrançois et al., arXiv:1403.4815, 2014).", "The measured direction of the moments is along c, from 5 to 150 K, by magnetometry, on a single crystal (Lefrançois et al., arXiv:1403.4815, 2014).", "A real order can be non-collinear, or repeat over a longer distance than any of the few arrangements that are calculated."], "notes_on_the_results": {"notes": ["Through its 8 O, Sr shares faces with 4 Sr and 2 Ir, edges with 4 Sr and 3 Ni, and corners with 4 Sr, 2 Ni and 2 Ir. Through its 6 O, Ni shares faces with 2 Ir, edges with 9 Sr, and corners with 6 Sr. Through its 6 O, Ir shares faces with 6 Sr and 2 Ni, and corners with 6 Sr.", "The relaxed crystal is itself among the listed phases, one from the Materials Project, and the Materials Project or the COD lists a sample in its space group.", "The magnetic order is undecided, since the lowest states are too close to rank with confidence.", "The gap depends on the order: in r²SCAN+U and on the same k-points, another state, with opposed spins and no net moment, has a gap that is 0.11 eV wider.", "In its magnetic order, a distortion strains the crystal by up to 1.0% and shifts atoms by up to 0.06 Å, which is averaged out in the structure that is given. Before that averaging, Ni has 6 O (2 at 2.12, 2 at 2.19 and 2 at 2.22 Å); Ir has 6 O (4 at 2.00 and 2 at 2.05 Å).", "Occupations of the d shells' natural orbitals, out of 1 for each spin, with U = 2.4 eV on Ni: Ni, majority 1.00 × 4, 0.99 and minority 1.00, 0.99 × 2, 0.16, 0.14.", "The electrons with a U may settle in several states, and this is the lowest that a search found in this cell.", "The band gap is indirect, from the zone-boundary point k = (0.5, 0.5, 0) to a point near k = (0.16, 0, 0.54). Both edges of the gap belong to the majority spin. The least direct gap within one spin lies at the zone-boundary point k = (0.5, 0.5, 0). Here k is in the reciprocal axes of the conventional cell.", "The crystal has moments on Ir, which has no U, and in our tests on such compounds so narrow a gap in r²SCAN+U was typically a seventh of HSE06's.", "That build's U acts on slightly different orbitals, and its runs started from the ground state's moments, but not from its filling of the orbitals. The two runs' gaps are 0.37 eV with the coupling and 0.11 eV without it. The gap with the coupling is given as it stands, so its difference from the ground state's own gap includes the change of PAW data. With the coupling, single spins ended up to 77° from their starting order and axis, so its changes include that. The spins' common axis was held where it started, and another may be lower in energy.", "With spin–orbit coupling, Ir's spin density can point many ways within each atom, and r²SCAN has no unique form for that. The run with it takes the locally collinear form, which follows the spin's direction at each point. The gap and Ir's spin can depend strongly on that choice, and on the code. The projected form, which is our DFT code's default and takes only the spin along one axis, tends to give narrower gaps, and the multicollinear form wider ones. None is known to be the most accurate. We haven't tested this form's energies or densities of states against another code."]}, "run_times": {"relaxation_and_ground_state": ["Our DFT code, r²SCAN+U single point, 2 runs (22 atoms, 32 k-points, spin-polarised): 14 to 19 s each on 4 vCPUs (AMD EPYC).", "Our DFT code, r²SCAN+U search for the lowest filling of the orbitals, 3 runs (22 atoms, spin-polarised, light settings): from 20 s (12 k-points) to 3.6 min (3×3×3 k-mesh) on 4 vCPUs (AMD EPYC), summing to 5.5 min.", "Our DFT code, r²SCAN+U single point, 9 runs (22 atoms): from 11 s (75 k-points, light settings) to 73 s (32 k-points, spin-polarised) on 4 vCPUs (AMD EPYC), summing to 3.9 min.", "Our DFT code, r²SCAN+U single point, 22 runs (spin-polarised): from 12 s (22 atoms, 75 k-points, light settings) to 62 s (44 atoms, 50 k-points, light settings) on 16 vCPUs, summing to 14 min.", "Our DFT code, r²SCAN+U relaxation, 9 runs (spin-polarised): from 27 s (22 atoms, 75 k-points, 6 steps) to 93 s (44 atoms, 36 k-points, 7 steps) on 16 vCPUs (AMD EPYC), summing to 8.2 min.", "Our DFT code, r²SCAN+U single point with band energies, 2 runs (22 atoms, 128 k-points, spin-polarised): 16 s (bands at 15 k-points) and 38 s (bands at 115 k-points) on 16 vCPUs (AMD EPYC).", "Our DFT code, r²SCAN+U single point with band energies (22 atoms, 45 k-points, bands at 16 k-points, spin-polarised): 81 s on 16 vCPUs (Intel Xeon).", "Our DFT code, r²SCAN+U+SOC single point with band energies (22 atoms, 45 k-points, bands at 16 k-points, with a search for the band edges over many further k-points): 2.0 min on 16 vCPUs (Intel Xeon).", "Together these used 7.6 vCPU-hours."]}}